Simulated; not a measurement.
{"material": "amorphous SiO₂/largely crystalline HfO₂ with an oxide layer of 75% Eu and 25% Pr", "family": "dipole layers between amorphous silica and largely crystalline hafnia", "design": {"dopant": "Eu", "codopant": "Pr", "share": 25}, "added_cations_1e14_per_cm2": {"Eu": 5.44, "Pr": 1.81}, "method": "Learned potentials made this structure. NEP89 quenched the two films, and PET-MAD relaxed them, and then, with every mass set to 25 u, melted the middle of the stack at 5000 K, held it at 3200 K for 4.5 ps, cooled it to 1400 K in 9 ps and then to 100 K, and relaxed it. r²SCAN in VASP at 420 eV (PAW, Γ point, dipole correction) then relaxed it for up to 12 steps, towards 0.12 eV/Å. Atoms tagged 0 stayed where the potentials put them, and those tagged 2 moved as one body. A threshold shift is the vacuum step of a blank, which is the same stack with a layer of HfO₂, less this stack's. The learned potential is poor for open 4f shells, so it melted Y in place of Eu, and only the DFT relaxation tells the two apart. There Eu is trivalent, with its 4f electrons held in the core, so their levels are left out of the gap. The learned potential is poor for open 4f shells, so it melted La in place of Pr, and only the DFT relaxation tells the two apart. There Pr is trivalent, with its 4f electrons held in the core, so their levels are left out of the gap. Our DFT code has no PAW file of Eu, Gd or Yb with 4f in the core, so VASP calculated these cells. The undoped ones are our DFT code's.", "check_against_measurements": "This method missed its check: for six elements, differences between mean shifts were 0.32 V off, where 0.25 was allowed and predicting no change gives 0.44. That supports a large change's direction, and not its size. The other quantities are unchecked. No measured shift was compared for Eu. No measured shift was compared for Pr.", "limits": "There is no silicon channel, gate metal or fixed charge, and the layer was put at the interface by hand. The potentials have no explicit long-range electrostatics. PET-MAD's energies favour large dipoles more than r²SCAN's do, so it probably exaggerates differences between layers. The slab's free faces can set its gap. The melt's height is fixed by an assumed volume for each oxide, which the added thickness mostly repeats.", "note": "This is one small glass. Its step scatters from glass to glass by 0.6 to 1.2 V, depending on the layer, so only the mean of many is a prediction. A state's shares are of its weight inside VASP's PAW spheres, and another division would give other shares.", "caution": "Some of these results are doubtful; see the notes after them.", "zero_of_the_shifts": "The blank only adds HfO₂ to HfO₂, which should shift nothing, yet its vacuum step lies 0.26 ± 0.05 V from that of the stack with no layer, for an unknown cause. So the zero of these shifts is unsure by about that much, and those from the blank were mostly more negative than the measured ones.", "threshold_shift_of_all_cells_V": {"mean": -0.383, "standard_error": 0.066, "cells": 128, "mean_from_the_stack_with_no_layer": -0.118}, "r2SCAN": {"vacuum_step_hafnia_less_silica_eV": -1.371, "slab_gap_eV": 3.57, "highest_filled_state_shares": {"O": 0.93, "Si": 0.0, "Hf": 0.02, "Eu": 0.03, "Pr": 0.02}, "lowest_empty_state_shares": {"O": 0.18, "Si": 0.0, "Hf": 0.76, "Eu": 0.06, "Pr": 0.0}, "threshold_shift_V": -0.217, "largest_force_left_eV_per_angstrom": 1.296, "dopants": {"Eu": {"effective_coordination_number": 5.05, "oxygen_bond_angstrom": 2.29, "share_of_its_oxygens_on_Si": 0.36, "share_of_its_oxygens_on_Hf": 0.61}, "Pr": {"effective_coordination_number": 5.79, "oxygen_bond_angstrom": 2.433, "share_of_its_oxygens_on_Si": 0.42, "share_of_its_oxygens_on_Hf": 0.58}}, "Si_O_Si_bridges": 43, "oxygens_on_one_Si": 10, "O_O_bonds": 0}, "structure_from_the_learned_potentials": {"cell_angstrom": [10.5, 10.5, 29.0], "elements": "O Si O O Si O O O O O O O Si Si O O Si Si O O Si O O O O O O Si Si O Si Si O Si Si Si O Si O O O Si Si O O O O O Si Si O O Si Si O O O O O O Si O O O O Si O O O O Si O O O O Hf O O Hf O O O O O O O Hf O O O O O O Hf O O O O Hf O O O Hf Hf O O Hf Hf O O O O O O O O Hf O Hf O Hf Hf O Hf O Hf O Hf O Hf Hf O Hf O O Hf O Hf Hf O O Hf O Hf O O O Eu Eu Pr Eu O O O Eu O Eu O Pr O O O Eu O", "tags": "11101010001001110000010010011111101100010101111100010010000101001011001012222211221111222121212211221211112221111112122212222121211121212221121111111111111111111111", "positions_angstrom": [[2.146, 5.325, 10.003], [1.64, 6.537, 10.944], [10.456, 1.332, 10.32], [10.174, 3.996, 5.224], [5.474, 3.12, 11.0], [6.128, 1.006, 5.702], [5.754, 1.712, 10.223], [4.032, 7.667, 8.326], [0.287, 7.834, 7.54], [8.171, 8.088, 7.89], [5.966, 10.066, 12.678], [9.475, 1.37, 5.616], [5.433, 10.312, 6.597], [2.931, 4.051, 9.436], [8.845, 7.996, 12.489], [9.77, 8.644, 9.899], [9.619, 8.668, 8.29], [2.504, 10.096, 6.858], [2.319, 4.42, 5.603], [2.261, 8.677, 6.056], [0.765, 8.012, 5.996], [6.893, 6.907, 9.968], [1.303, 0.606, 6.485], [10.314, 9.224, 5.385], [8.74, 10.306, 11.613], [5.412, 8.695, 6.279], [7.575, 3.194, 5.526], [9.813, 2.909, 12.933], [4.562, 9.508, 12.066], [4.564, 8.063, 12.916], [6.291, 5.874, 11.058], [8.907, 1.173, 10.812], [10.109, 3.994, 9.802], [4.936, 7.294, 7.022], [3.993, 6.541, 12.663], [0.571, 2.832, 10.379], [6.409, 2.52, 7.829], [6.594, 1.3, 8.89], [6.242, 6.45, 7.469], [1.9, 2.793, 9.49], [8.523, 5.543, 8.448], [9.71, 8.975, 11.508], [10.264, 0.127, 6.269], [8.079, 1.166, 9.443], [0.709, 3.073, 12.006], [1.712, 7.3, 19.033], [4.049, 3.612, 10.471], [4.68, 6.111, 11.253], [9.132, 2.937, 5.933], [0.816, 5.0, 5.857], [6.099, 10.469, 8.079], [2.12, 7.875, 10.163], [6.217, 2.586, 6.204], [9.75, 4.507, 8.322], [2.4, 6.507, 12.424], [9.269, 3.171, 7.537], [0.504, 5.069, 7.455], [4.152, 6.164, 6.145], [0.719, 6.55, 5.292], [4.324, 9.236, 10.476], [3.755, 4.588, 6.376], [3.497, 0.044, 12.649], [2.544, 9.824, 8.45], [3.454, 4.271, 7.939], [0.132, 6.428, 11.39], [7.463, 6.754, 8.462], [5.474, 2.976, 12.598], [6.524, 4.325, 10.606], [3.888, 0.28, 6.456], [4.923, 3.544, 5.877], [3.262, 8.661, 9.361], [9.679, 10.195, 7.732], [9.427, 7.666, 20.172], [2.788, 2.372, 21.756], [0.063, 2.364, 21.95], [4.193, 7.613, 22.246], [2.821, 0.615, 23.706], [8.072, 0.616, 23.707], [1.913, 2.134, 16.108], [2.108, 4.166, 16.157], [0.056, 5.86, 21.955], [8.066, 4.114, 23.721], [0.019, 2.152, 16.807], [4.166, 7.565, 20.089], [1.769, 3.989, 19.208], [6.554, 5.543, 19.158], [9.439, 4.111, 22.246], [2.816, 4.112, 23.716], [0.382, 0.609, 23.765], [4.204, 4.118, 20.08], [2.78, 5.858, 21.758], [1.368, 10.354, 15.433], [8.03, 5.858, 21.76], [4.699, 0.196, 17.806], [8.039, 2.374, 21.76], [0.063, 9.358, 21.947], [9.295, 5.76, 17.69], [2.686, 7.314, 15.912], [1.53, 2.363, 23.338], [8.069, 7.611, 23.711], [5.406, 1.954, 19.014], [5.628, 7.618, 23.776], [5.527, 7.288, 18.634], [3.21, 2.434, 19.632], [7.366, 0.069, 18.518], [3.106, 1.89, 17.704], [4.192, 4.115, 22.245], [6.781, 2.366, 23.343], [5.309, 9.363, 21.954], [2.818, 9.649, 17.763], [9.882, 9.086, 17.365], [7.132, 2.168, 14.761], [5.336, 4.536, 16.065], [9.346, 4.29, 20.081], [7.888, 2.933, 18.138], [0.378, 7.612, 23.77], [8.456, 6.034, 19.522], [5.632, 0.615, 23.768], [9.444, 7.609, 22.243], [5.625, 4.114, 23.774], [9.116, 9.437, 19.205], [4.198, 0.616, 22.242], [2.817, 7.611, 23.713], [6.776, 5.864, 23.346], [5.314, 2.367, 21.953], [7.479, 1.714, 19.597], [5.306, 5.866, 21.959], [2.315, 9.19, 19.655], [2.787, 9.362, 21.757], [1.368, 8.706, 16.486], [8.719, 7.576, 16.426], [7.613, 7.741, 18.344], [1.529, 9.359, 23.338], [0.603, 9.903, 19.449], [8.039, 9.362, 21.758], [2.756, 5.75, 19.583], [0.375, 4.11, 23.772], [9.449, 0.611, 22.24], [6.779, 9.363, 23.34], [3.623, 0.452, 20.031], [0.006, 7.495, 15.43], [1.525, 5.858, 23.342], [5.276, 8.82, 17.552], [3.515, 5.528, 15.876], [10.164, 1.721, 13.975], [5.138, 0.774, 16.084], [2.853, 1.934, 14.415], [10.024, 6.424, 13.471], [5.77, 3.916, 18.02], [8.554, 0.927, 15.846], [7.019, 8.227, 13.581], [4.328, 5.691, 13.984], [4.099, 5.872, 17.964], [0.599, 9.29, 12.236], [10.216, 3.827, 18.134], [9.361, 4.3, 13.597], [5.016, 1.308, 13.979], [7.886, 9.151, 15.396], [6.838, 4.398, 14.174], [8.648, 2.407, 11.86], [9.155, 0.767, 20.153], [6.876, 6.166, 12.52], [1.454, 0.458, 13.29], [7.981, 6.506, 14.894]]}, "structure_after_r2SCAN": {"cell_angstrom": [10.5, 10.5, 29.0], "elements": "O Si O O Si O O O O O O O Si Si O O Si Si O O Si O O O O O O Si Si O Si Si O Si Si Si O Si O O O Si Si O O O O O Si Si O O Si Si O O O O O O Si O O O O Si O O O O Si O O O O Hf O O Hf O O O O O O O Hf O O O O O O Hf O O O O Hf O O O Hf Hf O O Hf Hf O O O O O O O O Hf O Hf O Hf Hf O Hf O Hf O Hf O Hf Hf O Hf O O Hf O Hf Hf O O Hf O Hf O O O Eu Eu Pr Eu O O O Eu O Eu O Pr O O O Eu O", "tags": "11101010001001110000010010011111101100010101111100010010000101001011001012222211221111222121212211221211112221111112122212222121211121212221121111111111111111111111", "positions_angstrom": [[2.201, 5.321, 9.977], [1.678, 6.526, 10.902], [10.472, 1.314, 10.335], [10.174, 3.996, 5.224], [5.532, 3.152, 10.966], [6.128, 1.006, 5.702], [5.797, 1.71, 10.245], [4.032, 7.667, 8.326], [0.287, 7.834, 7.54], [8.171, 8.088, 7.89], [5.997, 10.016, 12.633], [9.475, 1.37, 5.616], [5.433, 10.312, 6.597], [2.957, 4.027, 9.436], [8.885, 7.95, 12.442], [9.788, 8.629, 9.886], [9.619, 8.668, 8.29], [2.504, 10.096, 6.858], [2.319, 4.42, 5.603], [2.261, 8.677, 6.056], [0.765, 8.012, 5.996], [6.918, 6.927, 9.979], [1.303, 0.606, 6.485], [10.314, 9.224, 5.385], [8.744, 10.271, 11.577], [5.412, 8.695, 6.279], [7.575, 3.194, 5.526], [9.716, 2.853, 12.895], [4.586, 9.491, 12.013], [4.488, 8.072, 12.887], [6.35, 5.864, 11.061], [8.902, 1.134, 10.768], [10.116, 3.985, 9.795], [4.936, 7.294, 7.022], [3.998, 6.523, 12.658], [0.565, 2.828, 10.379], [6.409, 2.52, 7.829], [6.594, 1.3, 8.89], [6.242, 6.45, 7.469], [1.915, 2.777, 9.524], [8.523, 5.543, 8.448], [9.739, 8.954, 11.483], [10.264, 0.127, 6.269], [8.095, 1.137, 9.394], [0.641, 3.071, 12.016], [1.852, 7.285, 19.223], [4.079, 3.584, 10.465], [4.74, 6.096, 11.276], [9.132, 2.937, 5.933], [0.816, 5.0, 5.857], [6.099, 10.469, 8.079], [2.168, 7.883, 10.181], [6.217, 2.586, 6.204], [9.75, 4.507, 8.322], [2.4, 6.433, 12.404], [9.269, 3.171, 7.537], [0.504, 5.069, 7.455], [4.152, 6.164, 6.145], [0.719, 6.55, 5.292], [4.392, 9.222, 10.422], [3.755, 4.588, 6.376], [3.544, 0.083, 12.51], [2.544, 9.824, 8.45], [3.454, 4.271, 7.939], [0.152, 6.407, 11.266], [7.463, 6.754, 8.462], [5.587, 3.057, 12.568], [6.557, 4.345, 10.499], [3.888, 0.28, 6.456], [4.923, 3.544, 5.877], [3.285, 8.67, 9.35], [9.679, 10.195, 7.732], [9.558, 7.549, 20.089], [2.96, 2.264, 21.675], [0.235, 2.256, 21.87], [4.365, 7.506, 22.165], [2.993, 0.507, 23.626], [8.244, 0.508, 23.626], [2.306, 1.88, 15.993], [2.156, 4.078, 16.16], [0.228, 5.753, 21.874], [8.238, 4.007, 23.641], [0.379, 1.942, 16.726], [4.405, 7.418, 20.022], [1.769, 4.101, 19.244], [6.684, 5.452, 19.035], [9.611, 4.003, 22.166], [2.988, 4.005, 23.636], [0.554, 0.501, 23.685], [4.258, 3.896, 19.964], [2.952, 5.75, 21.678], [1.536, 10.362, 15.213], [8.202, 5.75, 21.68], [4.61, 0.25, 17.797], [8.211, 2.266, 21.68], [0.235, 9.251, 21.866], [9.472, 5.788, 17.572], [2.78, 7.22, 15.888], [1.702, 2.255, 23.258], [8.241, 7.504, 23.631], [5.959, 1.551, 18.774], [5.8, 7.51, 23.695], [5.702, 7.228, 18.514], [2.93, 2.49, 19.635], [8.187, 0.111, 18.095], [3.374, 2.148, 17.779], [4.364, 4.007, 22.165], [6.953, 2.259, 23.262], [5.481, 9.255, 21.873], [2.828, 9.6, 17.665], [10.272, 8.831, 17.365], [7.039, 2.078, 14.905], [5.306, 4.36, 16.013], [9.452, 4.154, 19.913], [8.158, 2.926, 17.814], [0.55, 7.504, 23.69], [8.609, 5.914, 19.404], [5.804, 0.507, 23.688], [9.616, 7.502, 22.162], [5.797, 4.007, 23.694], [9.48, 9.365, 19.136], [4.37, 0.509, 22.161], [2.989, 7.504, 23.633], [6.948, 5.756, 23.265], [5.486, 2.26, 21.872], [7.901, 1.654, 19.283], [5.478, 5.758, 21.879], [2.476, 9.171, 19.595], [2.959, 9.254, 21.677], [1.499, 8.674, 16.226], [8.88, 7.55, 16.38], [7.741, 7.67, 18.226], [1.701, 9.251, 23.258], [0.849, 10.033, 19.431], [8.211, 9.254, 21.678], [2.946, 5.766, 19.536], [0.547, 4.003, 23.692], [9.621, 0.503, 22.16], [6.951, 9.256, 23.26], [3.726, 0.455, 19.863], [0.094, 7.489, 15.236], [1.697, 5.751, 23.262], [5.443, 8.984, 17.764], [3.551, 5.41, 15.852], [10.045, 1.63, 13.879], [4.384, 0.731, 15.943], [2.868, 2.092, 14.214], [10.079, 6.314, 13.366], [5.81, 3.71, 17.985], [8.773, 0.917, 15.809], [7.078, 8.215, 13.603], [4.386, 5.687, 13.978], [4.205, 5.871, 17.873], [0.632, 9.261, 12.189], [10.488, 3.839, 17.8], [9.254, 4.203, 13.628], [5.06, 1.315, 13.904], [8.079, 9.142, 15.377], [6.829, 4.369, 14.217], [8.588, 2.387, 11.777], [9.333, 0.615, 20.166], [6.977, 6.084, 12.521], [1.468, 0.6, 13.051], [7.945, 6.463, 14.991]]}, "notes_on_the_results": {"known_limit": "Where our DFT code holds a lanthanide's 4f shell in the core, it uses pslibrary's PAW files with an added f projector. That projector was set by agreement with VASP, so a repeat in VASP isn't wholly independent. "}, "run_times": ["melt and quench of 2 cells with the learned potential PET-MAD, 64 runs (164 atoms): 2,054 to 5,279 s each on 4 vCPUs (AMD EPYC, Intel Xeon).", "r²SCAN relaxation in VASP, 128 runs (164 atoms): 1,186 to 5,922 s each on 16 vCPUs (AMD EPYC, Intel Xeon).", "HSE06 single point in VASP, 4 runs (164 atoms): 1,214 to 2,394 s each on 16 vCPUs (AMD EPYC)."]}